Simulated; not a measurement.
{"formula": "Ca5In2Sb6", "space_group": "Pbam", "property": "Bader charges", "method": {"name": "r²SCAN+rVV10, with Bader's analysis of the density", "program": "our DFT code", "known_error": "In our tests on over 100 crystals, our DFT code's and VASP's mean charges of an element differed by 0.01 e in the median, and by about 0.3 e at most, in perchlorates, where our DFT code's match a calculation with all the electrons."}, "notes": ["Sites are numbered by element in the order of the structure's list, and are given only where an element's atoms differ by 0.05 e or more.", "A Bader charge is not an oxidation state: in a salt it's usually smaller, and in an alloy it also counts how the atoms share the space.", "Our own script averages the atoms' charges, and gives any maximum of the density on a bond between two like atoms of a non-metal or metalloid to those atoms.", "The values leave out spin–orbit coupling.", "The remaining notes are on the crystal's structure and ground state.", "The ground state's band edges weren't searched for again with spin–orbit coupling, so its gap with that may be too wide. The ground state's two gaps alone don't show whether spin–orbit coupling has inverted the bands."], "caution": "The crystal's structure or ground state is in some doubt; see the notes after the results.", "structure": {"cell": {"a": 12.085, "b": 14.233, "c": 4.564}, "sites": [["Ca", "2a", 0, 0, 0], ["Ca", "4g", 0.0904, 0.2478, 0], ["Ca", "4g", 0.1772, 0.5148, 0], ["In", "4h", 0.1634, 0.7135, 0.5], ["Sb", "4g", 0.1625, 0.8295, 0], ["Sb", "4h", 0.037, 0.4044, 0.5], ["Sb", "4h", 0.1504, 0.093, 0.5]], "relaxed_in": "r²SCAN+rVV10", "starting_structure": "a calculated one from the Materials Project"}, "values": {"mean_charges_e": {"Ca": 1.41, "In": 0.31, "Sb": -1.28}, "charges_of_unlike_sites_e": {"Sb1": -1.14, "Sb2": -1.12, "Sb3": -1.58}, "mean_basin_volumes_Å3": {"Ca": 15.2, "In": 25.7, "Sb": 44.2}}, "ground_state": {"method": "r²SCAN+rVV10", "program": "our DFT code", "energy_above_hull_meV_per_atom": 0, "magnetic_order": "none"}, "notes_on_the_results": {"notes": ["The remaining notes are on the crystal's structure and ground state.", "In r²SCAN+rVV10, a gap as narrow as this crystal's is often half the real one, or less."]}, "run_times": {"this_property": ["Our DFT code, r²SCAN+rVV10 single point with Bader charges (26 atoms, 60 k-points): 27 s on 16 vCPUs (AMD EPYC)."]}}